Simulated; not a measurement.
{"formula": "YSc2Pt2In3", "space_group": "Amm2", "property": "Bader charges", "method": {"name": "r²SCAN, with Bader's analysis of the density", "program": "our DFT code", "known_error": "In our tests on over 100 crystals, our DFT code's and VASP's mean charges of an element differed by 0.01 e in the median, and by about 0.3 e at most, in perchlorates, where our DFT code's match a calculation with all the electrons."}, "notes": ["A Bader charge is not an oxidation state: in a salt it's usually smaller, and in an alloy it also counts how the atoms share the space.", "Our own script averages the atoms' charges, and gives any maximum of the density on a bond between two like atoms of a non-metal or metalloid to those atoms.", "Electrons between the atoms, as in an electride, count as an atom's unless the density has a maximum there.", "The values leave out spin–orbit coupling."], "values": {"mean_charges_e": {"Y": 1.66, "Sc": 1.6, "Pt": -1.82, "In": -0.41}, "mean_basin_volumes_Å3": {"Y": 14.9, "Sc": 11.4, "Pt": 27.1, "In": 26.1}}, "structure": {"cell": {"a": 3.438, "b": 13.131, "c": 7.541}, "sites": [["Y", "2a", 0, 0, 0], ["Sc", "4d", 0, 0.2108, 0.3679], ["Pt", "4e", 0.5, 0.1723, 0.0817], ["In", "2b", 0.5, 0, 0.3529], ["In", "4e", 0.5, 0.1194, 0.694]], "relaxed_in": "r²SCAN", "starting_structure": "a calculated one from the Open Quantum Materials Database"}, "ground_state": {"method": "r²SCAN", "program": "our DFT code", "energy_above_hull_meV_per_atom": 29, "magnetic_order": "none"}, "run_times": {"this_property": ["Our DFT code, r²SCAN single point with Bader charges (8 atoms, 540 k-points): 40 s on 4 vCPUs (AMD EPYC)."]}}